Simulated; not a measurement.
{"formula": "KLiCeO3", "space_group": "P2_1/m", "property": "effective masses", "method": {"name": "r²SCAN without spin–orbit coupling or phonons, as the bare bands' conductivity masses, averaged over each edge's carriers at 300 K", "program": "The DFT code and BoltzTraP2 26.3.1"}, "notes": ["A carrier's mass is the harmonic mean over directions.", "The distance to the next band is the least at one k-point, among the states within 0.1 eV of the edge.", "A density-of-states mass gives the effective density of states at 300 K, and can lie under the conductivity mass where a band isn't parabolic.", "Values are capped at 50 mₑ. A heavier mass is only rough, and the interpolation's noise can make it far too light.", "Coordinates of k are in the reciprocal axes of the conventional cell.", "The remaining notes are on the crystal's structure and ground state.", "The gap in r²SCAN is typically 20 to 30% too narrow, by our tests."], "caution": "Some of these results are doubtful; see the notes after them.", "structure": {"cell": {"a": 7.43, "b": 3.558, "c": 7.563, "beta": 104.06}, "sites": [["K", "2e", 0.2405, 0.25, 0.1948], ["Li", "2e", 0.5923, 0.25, 0.0723], ["Ce", "2e", 0.1699, 0.25, 0.6733], ["O", "2e", 0.4529, 0.25, 0.8279], ["O", "2e", 0.8535, 0.25, 0.5329], ["O", "2e", 0.8578, 0.25, 0.1536]], "relaxed_in": "r²SCAN", "starting_structure": "a calculated one from the Alexandria database"}, "values": {"electron_mass_mₑ": 32, "electron_masses_by_direction_mₑ": {"along b": 11, "at 5° from a": "over 50", "at 5° from the normal to the ab plane": "over 50"}, "electron_density_of_states_mass_mₑ": 20, "effective_density_of_conduction_states_at_300_K_per_cm3": 2.2e+21, "conduction_bottom_at": "zone-boundary point k = (0.5, 0, −0.5)", "distance_to_the_next_conduction_band_eV": 0.05, "hole_mass_mₑ": 7.3, "hole_masses_by_direction_mₑ": {"along [101]": 4.7, "along b": 5.9, "along [10−1]": 34}, "hole_density_of_states_mass_mₑ": 14, "effective_density_of_valence_states_at_300_K_per_cm3": 1.3e+21, "valence_top_at": "near k = (0.49, 0.44, 0.01)", "distance_to_the_next_valence_band_eV": 0.0}, "ground_state": {"method": "r²SCAN", "program": "dft", "energy_above_hull_meV_per_atom": 38, "magnetic_order": "none"}, "notes_on_the_results": {"notes": ["Electrons, whose edge lies at the zone-boundary point k = (0.5, 0, −0.5): 11.1 mₑ along b, 270 at 5° from a and 2100 at 5° from the normal to the ab plane, with a harmonic mean of 31.8. Their density-of-states mass, with all bands and valleys, is 19.7 mₑ. At the edge's own wavevector, the next band lies 0.10 eV higher. Among the states within 0.1 eV of the edge, that vertical distance falls to about 0.05 eV.", "HSE06 puts the valence top near k = (0, 0.25, 0.5), so the holes' masses may differ from these.", "The conduction band may be cerium's 4f, which r²SCAN misplaces."], "on_the_method": {"known_error": "We have no test on bands as narrow as its electrons' and holes', whose masses depend strongly on the functional, and whose real carriers often hop as small polarons."}}, "run_times": {"this_property": ["r²SCAN single point with band energies, 5 runs (12 atoms, 48 k-points): from 8 s (bands at 267 k-points) to 19 s (bands at 294 k-points) on 16 vCPUs, summing to 60 s.", "r²SCAN single point with band energies (12 atoms, 48 k-points, bands at 1 k-point): 5 s on 4 vCPUs (AMD EPYC).", "BoltzTraP2, band interpolation and Boltzmann transport (12 atoms, 16 bands, 613 irreducible k-points): 9 s on 4 vCPUs (AMD EPYC).", "Together these used 17 vCPU-minutes."]}}